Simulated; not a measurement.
{"formula": "K3BP2", "space_group": "C2/c", "property": "surface energy and band edges", "of": {"face": "(0 0 1)", "termination": "K, with P at 1.06 Å beneath it as cut"}, "method": {"name": "r²SCAN+rVV10 on a slab, with HSE06 for the band edges that are marked so", "program": "dft", "known_error": "In our tests on ten faces, ionisation energies were on average 0.4 eV off in HSE06 and 0.8 in r²SCAN, and up to 1.1 and 1.7 too low (MgO), and seven faces' affinities 0.3 and 0.4 eV off on average, and up to 0.9 and 1.2; the surface energy is untested."}, "notes": ["The band edges are the crystal's own, and leave out the face's states in the gap.", "The slab is bare and stoichiometric. A learned potential (PET-OMat) chose its cut and starting positions, from which r²SCAN+rVV10 relaxed it, with its middle held. A reconstruction may have been missed.", "The remaining notes are on the crystal's structure and ground state.", "The gap in r²SCAN+rVV10 is typically 20 to 30% too narrow, by our tests."], "caution": "Some of these results are doubtful; see the notes after them.", "structure": {"cell": {"a": 9.245, "b": 8.787, "c": 8.996, "beta": 111.52}, "sites": [["K", "4e", 0, 0.152, 0.25], ["K", "8f", 0.2049, 0.4492, 0.9829], ["B", "4e", 0, 0.7826, 0.25], ["P", "8f", 0.1279, 0.2217, 0.6443]], "relaxed_in": "r²SCAN+rVV10", "starting_structure": "a measured one from the Crystallography Open Database", "slab": {"atoms": 36, "thickness_A": 25.1, "surface_cell": {"a": 6.38, "b": 6.38, "gamma": 92.9}}}, "values": {"surface_energy_J_per_m2": 0.36, "ionisation_energy_eV": 2.43, "electron_affinity_eV": 0.45, "ionisation_energy_hse06_eV": 2.63, "electron_affinity_hse06_eV": 0.21, "gap_at_face_eV": 1.6, "empty_surface_states_below_conduction_bottom_eV": 0.38, "tensile_surface_stress_averaged_over_directions_N_per_m": 0.2, "outer_atoms_move_out_from_slab_middle_A": {"K": -0.14}}, "ground_state": {"method": "r²SCAN+rVV10", "program": "dft", "energy_above_hull_meV_per_atom": 0, "magnetic_order": "none"}, "notes_on_the_results": {"notes": ["The lowest of the face's empty states lies only 0.83 eV under the vacuum level, and so may reach well outside the face.", "The cut breaks 14.8 K–P (3.36 to 3.48 Å) and 4.9 K–B (3.25 Å) bonds per nm², besides 9.8 K–K (3.40 to 4.01 Å) contacts, for the two new faces together."]}, "run_times": {"this_property": ["The learned potential PET-OMat, first guess at the structure, which DFT may not use (12 atoms): 9 s on 4 vCPUs (AMD EPYC).", "The learned potential PET-OMat, screening and relaxations of candidate slabs, 3 runs (at most 128 atoms): from 36 s (1 face) to 5.4 min (16 faces) on 16 vCPUs, summing to 6.8 min.", "r²SCAN+rVV10 relaxation in a fixed cell (24 atoms, 6 k-points, cell with vacuum, 5 steps): 41 s on 4 vCPUs (Intel Xeon 6975P-C).", "r²SCAN+rVV10 single point, 4 runs: from 7 s (12 atoms, 48 k-points) to 63 s (24 atoms, 12 k-points, cell with vacuum) on 4 vCPUs (Intel Xeon), summing to 96 s.", "r²SCAN+rVV10 relaxation in a fixed cell, 7 runs (cell with vacuum): from 8 s (24 atoms, 6 k-points, 5 steps) to 35 s (36 atoms, 6 k-points, 4 steps) on 16 vCPUs, summing to 2.6 min.", "r²SCAN+rVV10 single point, 7 runs (cell with vacuum): from 7 s (24 atoms, 12 k-points) to 33 s (36 atoms, 12 k-points) on 16 vCPUs (Intel Xeon), summing to 2.6 min.", "r²SCAN+rVV10 single point, 4 runs (24 atoms, 4 k-points, cell with vacuum): 26 to 31 s each on 4 vCPUs (Intel Xeon), summing to 1.9 min.", "r²SCAN+rVV10 single point with band energies, 4 runs (36 atoms, cell with vacuum): from 45 s (12 k-points, bands at 20 k-points) to 66 s (12 k-points, bands at 17 k-points) on 16 vCPUs (Intel Xeon), summing to 3.8 min.", "r²SCAN+rVV10 single point with band energies, 2 runs (12 atoms, bands at 1 k-point): 9 s (45 k-points) and 9 s (30 k-points) on 4 vCPUs (Intel Xeon).", "HSE06 single point with band energies (12 atoms, 45 k-points, bands at 4 k-points): 8 s on 16 vCPUs (AMD EPYC).", "HSE06 single point, 4 runs (24 atoms, 4 k-points, cell with vacuum): 12 to 31 s each on 16 vCPUs (Intel Xeon), summing to 1.7 min.", "Together these used 5.0 vCPU-hours.", "These runs were for 4 cuts of its faces together."]}}